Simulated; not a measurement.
{"formula": "C2H2CaO4", "space_group": "P4_32_12", "property": "phonon spectrum", "method": {"name": "harmonic phonons by finite displacements in r²SCAN+rVV10", "program": "The DFT code for the forces and phonopy 4.13 for the interpolation, with our own scripts for the force constants and sums", "known_error": "In our tests of r²SCAN on insulators without moments, the highest optical frequency at Γ, without any longitudinal shift, was typically 1.3% from the measured one (91 crystals) and the entropy at 298 K 1.2% (62), with nine in ten within about 6 and 4%, but one soft polar mode was 30% too low."}, "notes": ["The force constants are from frozen waves at 6 distinct wavevectors, on a superlattice that is at least 13 Å across.", "The LO–TO splitting is from Born charges and ε∞ found by perturbation theory with r²SCAN.", "The sums over the modes are given whether or not the crystal survives to each temperature, and leave out anharmonicity and thermal expansion.", "An instability between the calculated wavevectors could be missed, as could a weak one to a uniform strain.", "The Debye temperature is that of a Debye spectrum with the same mean frequency, and can lie far from the usual one, which rests on the sound waves.", "The dispersion's lines are in the reciprocal axes of the conventional cell, and run from Γ up to the wave that doubles the primitive cell. A point with * is interpolated, which is least sure for the lowest branches, and can make a real mode imaginary. At ζ = 0 the longitudinal modes have their shift for that direction. Only the lowest and the highest modes are listed, and … stands for the rest.", "The remaining notes are on the crystal's structure and ground state.", "The gap in r²SCAN+rVV10 is typically 20 to 30% too narrow, by our tests."], "caution": "Some of these results are doubtful; see the notes after them.", "structure": {"cell": {"a": 6.793, "c": 8.912}, "sites": [["Ca", "4a", 0.211, 0.211, 0], ["H", "8b", 0.1086, 0.6733, 0.1855], ["C", "8b", 0.1806, 0.701, 0.0766], ["O", "8b", 0.0552, 0.2784, 0.245], ["O", "8b", 0.1251, 0.7843, 0.4612]], "relaxed_in": "r²SCAN+rVV10", "starting_structure": "a measured one from the Crystallography Open Database"}, "values": {"has_imaginary_modes": null, "highest_frequency_cm-1": 2997, "optical_frequencies_at_gamma_cm-1": [40, 42, 44, 59, 59, 64, 65, 76, 76, 85, 85, 93, 93, 98, 105, 108, 108, 108, 118, 124, 124, 127, 132, 132, 133, 160, 160, 169, 171, 171, 171, 172, 178, 198, 198, 204, 209, 223, 235, 241, 241, 246, 250, 264, 264, 265, 283, 283, 297, 303, 303, 306, 309, 309, 310, 310, 310, 792, 792, 794, 794, 795, 801, 801, 804, 1081, 1082, 1082, 1083, 1085, 1085, 1085, 1085, 1365, 1374, 1374, 1377, 1392, 1392, 1392, 1394, 1405, 1406, 1406, 1408, 1409, 1413, 1419, 1419, 1583, 1596, 1600, 1600, 1625, 1625, 1635, 1639, 2986, 2986, 2986, 2986, 2995, 2997, 2997, 2997], "frequencies_at_zone_boundary_cm-1": {"Z": [20, 20, 39, 39, 51, 51, 66, 66, 71, 71, 76, 76, 86, 86, 91, 91, 104, 104, 107, 107, 117, 117, 121, 121, 139, 139, 140, 140, 149, 149, 170, 170, 172, 172, 175, 175, 207, 207, 212, 212, 217, 217, 233, 233, 260, 260, 261, 261, 287, 287, 302, 302, 305, 305, 308, 308, 309, 309, 315, 315, 791, 791, 795, 795, 802, 802, 806, 806, 1081, 1081, 1082, 1082, 1084, 1084, 1085, 1085, 1368, 1368, 1381, 1381, 1392, 1392, 1394, 1394, 1404, 1404, 1410, 1410, 1413, 1413, 1424, 1424, 1594, 1594, 1594, 1594, 1629, 1629, 1637, 1637, 2986, 2986, 2988, 2988, 2996, 2996, 2996, 2996], "R": [30, 30, 39, 39, 62, 62, 66, 66, 83, 83, 86, 86, 101, 101, 104, 104, 110, 110, 113, 113, 121, 121, 124, 124, 139, 139, 151, 151, 167, 167, 169, 169, 199, 199, 209, 209, 218, 218, 222, 222, 235, 235, 240, 240, 244, 244, 249, 249, 274, 274, 278, 278, 294, 294, 309, 309, 310, 310, 328, 328, 793, 793, 795, 795, 800, 800, 803, 803, 1082, 1082, 1083, 1083, 1083, 1083, 1085, 1085, 1369, 1369, 1376, 1376, 1394, 1394, 1394, 1394, 1405, 1405, 1410, 1410, 1410, 1410, 1414, 1414, 1594, 1594, 1618, 1618, 1634, 1634, 1655, 1655, 2986, 2986, 2987, 2987, 2995, 2995, 2996, 2996], "X": [30, 30, 38, 38, 44, 44, 70, 70, 80, 80, 90, 90, 95, 95, 101, 101, 106, 106, 113, 113, 118, 118, 125, 125, 144, 144, 150, 150, 164, 164, 173, 173, 190, 190, 213, 213, 217, 217, 228, 228, 235, 235, 242, 242, 248, 248, 258, 258, 266, 266, 282, 282, 291, 291, 306, 306, 308, 308, 324, 324, 794, 794, 796, 796, 797, 797, 803, 803, 1081, 1081, 1083, 1083, 1083, 1083, 1085, 1085, 1369, 1369, 1376, 1376, 1394, 1394, 1394, 1394, 1405, 1405, 1408, 1408, 1411, 1411, 1414, 1414, 1594, 1594, 1620, 1620, 1630, 1630, 1664, 1664, 2986, 2986, 2986, 2986, 2995, 2995, 2996, 2996], "M": [33, 33, 53, 53, 75, 75, 77, 77, 86, 86, 91, 91, 107, 107, 109, 109, 118, 118, 123, 123, 130, 130, 130, 130, 143, 143, 145, 145, 197, 197, 198, 198, 202, 202, 222, 222, 233, 233, 235, 235, 237, 237, 243, 243, 245, 245, 248, 248, 268, 268, 276, 276, 283, 283, 288, 288, 306, 306, 321, 321, 797, 797, 797, 797, 799, 799, 799, 799, 1082, 1082, 1083, 1083, 1083, 1083, 1084, 1084, 1370, 1370, 1373, 1373, 1393, 1393, 1395, 1395, 1407, 1407, 1409, 1409, 1409, 1409, 1410, 1410, 1591, 1591, 1598, 1598, 1662, 1662, 1670, 1670, 2986, 2986, 2987, 2987, 2996, 2996, 2996, 2996], "A": [52, 52, 52, 52, 79, 79, 79, 79, 91, 91, 91, 91, 104, 104, 104, 104, 120, 120, 120, 120, 133, 133, 133, 133, 146, 146, 146, 146, 199, 199, 199, 199, 216, 216, 216, 216, 222, 222, 222, 222, 238, 238, 238, 238, 254, 254, 254, 254, 266, 266, 266, 266, 284, 284, 284, 284, 320, 320, 320, 320, 796, 796, 796, 796, 801, 801, 801, 801, 1082, 1082, 1082, 1082, 1084, 1084, 1084, 1084, 1372, 1372, 1372, 1372, 1394, 1394, 1394, 1394, 1407, 1407, 1407, 1407, 1410, 1410, 1410, 1410, 1594, 1594, 1594, 1594, 1664, 1664, 1664, 1664, 2987, 2987, 2987, 2987, 2995, 2995, 2995, 2995]}, "dispersion_cm-1": {"(ζ, 0, 0)": {"ζ = 0": [0, 0, 0, 40, 42, 44, 59, 59, 64, 65, 76, 80, 85, 86, 93, 93, 98, 105, "…", 2986, 2986, 2987, 2995, 2997, 2997, 2997], "ζ = 1/4*": [16, 21, 38, 43, 49, 61, 64, 71, 73, 77, 81, 89, 90, 93, 95, "…", 2986, 2987, 2995, 2996, 2997, 2997], "ζ = 1/2": [30, 30, 38, 38, 43, 43, 70, 70, 80, 80, 90, 90, 95, 95, 101, 101, 106, 106, 113, 113, 118, 118, 125, 125, 144, 144, 150, 150, 164, 164, "…", 1664, 1664, 2986, 2986, 2986, 2986, 2995, 2995, 2996, 2996]}, "(ζ, ζ, 0)": {"ζ = 0": [0, 0, 0, 40, 42, 44, 59, 59, 64, 65, 76, 80, 85, 86, 93, 93, 98, 105, "…", 2986, 2986, 2987, 2995, 2997, 2997, 2997], "ζ = 1/4*": [24, 52, 55, 62, 63, 67, 72, 73, 78, 83, 86, 94, 94, 98, 100, 106, "…", 2986, 2987, 2995, 2996, 2996, 2996], "ζ = 1/2": [33, 33, 53, 53, 75, 75, 77, 77, 87, 87, 91, 91, 107, 107, 109, 109, 118, 118, 123, 123, 130, 130, 130, 130, 143, 143, 145, 145, 197, 197, "…", 1670, 1670, 2986, 2986, 2987, 2987, 2995, 2995, 2996, 2996]}, "(0, 0, ζ)": {"ζ = 0": [0, 0, 0, 42, 44, 59, 59, 62, 64, 65, 76, 76, 85, 85, 93, 93, 98, 105, 108, 108, 108, "…", 2986, 2986, 2986, 2989, 2995, 2997, 2997, 2997], "ζ = 1/4*": [13, 19, 33, 37, 46, 49, 55, 69, 71, 73, 74, 76, 85, 89, 90, "…", 2987, 2989, 2995, 2996, 2997, 2997], "ζ = 1/2": [20, 20, 39, 39, 51, 51, 66, 66, 71, 71, 76, 76, 86, 86, 91, 91, 104, 104, 107, 107, 117, 117, 121, 121, 139, 139, 140, 140, 149, 149, "…", 1637, 1637, 2986, 2986, 2988, 2988, 2996, 2996, 2996, 2996]}}, "density_of_states": {"bin_width_cm-1": 200, "percent_of_modes": [32, 24, 0, 5, 3, 7, 7, 10, 5, 0, 0, 0, 0, 0, 7]}, "mean_frequency_cm-1": 786, "mean_frequency_by_element_cm-1": {"Ca": 209, "H": 1623, "C": 915, "O": 447}, "debye_temperature_of_the_mean_frequency_K": 1508, "widest_gap_cm-1": 1307, "branch_groups": [{"branches": 60, "range_cm-1": [0, 388], "kinetic_energy_percent": {"O": 57, "Ca": 20, "C": 16}}, {"branches": 8, "range_cm-1": [791, 808], "kinetic_energy_percent": {"O": 71, "C": 26}}, {"branches": 8, "range_cm-1": [1081, 1085], "kinetic_energy_percent": {"H": 58, "C": 36}}, {"branches": 4, "range_cm-1": [1365, 1384], "kinetic_energy_percent": {"H": 70, "O": 22}}, {"branches": 4, "range_cm-1": [1392, 1396], "kinetic_energy_percent": {"H": 80, "O": 16}}, {"branches": 8, "range_cm-1": [1404, 1426], "kinetic_energy_percent": {"O": 50, "C": 34, "H": 16}}, {"branches": 8, "range_cm-1": [1583, 1679], "kinetic_energy_percent": {"C": 68, "O": 26}}, {"branches": 8, "range_cm-1": [2986, 2997], "kinetic_energy_percent": {"H": 92}}], "zero_point_energy_meV_per_atom": 146.2, "vibrational_free_energy_meV_per_atom": {"50 K": 146, "100 K": 144, "200 K": 133, "298 K": 116, "600 K": 38, "1000 K": -110}, "vibrational_entropy_J_per_K_mol_atoms": {"50 K": 2.3, "100 K": 6.5, "200 K": 13.7, "298 K": 19.0, "600 K": 30.2, "1000 K": 40.3}, "isochoric_heat_capacity_J_per_K_mol_atoms": {"50 K": 4.1, "100 K": 8.4, "200 K": 12.2, "298 K": 14.0, "600 K": 18.3, "1000 K": 21.3}, "isochoric_specific_heat_at_298_K_J_per_g_K": 0.97, "mean_on_site_force_constant_N_per_m": {"Ca": 129, "H": 215, "C": 932, "O": 422}, "rms_displacement_along_one_axis_at_298_K_Å": null, "rms_displacement_along_one_axis_at_0_K_Å": null, "rms_displacement_by_axis_at_298_K_Å": null}, "ground_state": {"method": "r²SCAN+rVV10", "program": "dft", "energy_above_hull_meV_per_atom": 147, "magnetic_order": "none"}, "notes_on_the_results": {"notes": ["The optical frequencies at Γ are without the shift of the longitudinal modes, which takes none above the highest.", "The zone's boundary is listed only where a wave doubles the cell. The softest mode there has 58% of its kinetic energy on O, 25% on Ca and 16% on C, and moves the atoms mostly perpendicular to c. O moves furthest.", "A mode at Γ or on the zone's boundary is too soft, beside the calculation's noise, to be sure of its frequency or that it's real, so the displacements are unsettled and may be far off, and the sums at 50 to 200 K are less sure than the rest."]}, "run_times": {"this_property": ["r²SCAN+rVV10 single point (36 atoms, 32 k-points): 12 s on 4 vCPUs (AMD EPYC).", "r²SCAN+rVV10 single point, 124 runs: from 7 s (36 atoms, 32 k-points) to 48 s (72 atoms, 16 k-points) on 16 vCPUs, summing to 33 min.", "r²SCAN DFPT permittivity and Born charges with their ground state (36 atoms, 36 k-points, further k-points of its own for the field's response): 15 s on 16 vCPUs (AMD EPYC).", "phonopy, phonon spectrum and thermal properties from given force constants (36 atoms): 5 s on 4 vCPUs (AMD EPYC).", "phonopy, phonon density of states from given force constants (36 atoms): 3 s on 4 vCPUs (AMD EPYC).", "phonopy, phonon dispersion from given force constants (36 atoms): 2 s on 4 vCPUs (AMD EPYC).", "Together these used 8.9 vCPU-hours."]}}